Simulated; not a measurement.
{"material": "P6₃/mmc Ti₂AlC(0001) on Im-3m Mo(110)", "family": "joints between two conductors", "design": {"substrate": "Mo", "film": "Ti2AlC", "fit": 1}, "method": "One abrupt interface between two stoichiometric slabs in vacuum, at 0 K, with the film strained to the substrate. Indices are on the axes of each space group's standard setting. Each crystal was relaxed beforehand in r²SCAN+rVV10 in VASP. The learned potential PET-MAD ranked its faces and endings, and with D3 chose the arrangement, and but for magnetic metals and some other magnets set the film's thinning and inner displacements and each slab's far face, which DFT holds as they are. r²SCAN+rVV10 in our DFT code (PAW, 480 eV, dipole correction) relaxed up to 6 Å on each side of the interface, and the same atoms of each slab alone, for up to three pairs of endings. The values are those of the pair with the highest work of separation less the cost of its two cuts, which is the potential's less what the bare slabs gain in DFT.", "check_against_measurements": {"summary": "The works were compared with published values for 30 pairs. The 6 pairs of solid elements, whose values rest on estimated surface energies, were 0.27 J/m² off (root mean square), but the 24 of a metal on a carbide, nitride or boride, mostly measured as liquid drops and then raised by 28% (the median by which the solid metals' calculated surface energies exceed their liquids' measured surface tensions), were 1.3 J/m² too high on average, and their differences hardly beat predicting none (1.15 against 1.26 J/m²). The work functions of 41 faces, nearly all of elements, were 0.31 eV off, and 0.11 eV too low on average. Works between other compounds, and the distance, are unchecked. About a fifth of the library was added after this comparison: most of its magnets, ordered alloys and semimetals, every crystal of over 24 atoms, and those with Pr, Nd or a noble gas.", "properties": {"work of separation": {"bar": "missed, with an error in a change of 1.18 J/m², against a bar of 0.45 and 1.44 for predicting no change", "least_change_taken_as_resolved": "1.45 J/m²"}, "contact potential": {"bar": "missed, with an error in a change of 0.41 eV, against a bar of 0.30 and 0.82 for predicting no change", "least_change_taken_as_resolved": "0.45 eV"}}}, "warnings": ["Nothing tests how far the two crystals would react in time, or whether this interface could be grown. Other faces, endings or oxygen contents can give very different values."], "substrate": {"formula": "Mo", "space_group": "Im-3m", "lattice_lengths_A": [3.149, 3.149, 3.149], "face": "(110)", "cells_in_the_ending": 1, "outer_planes_before_relaxing": "Mo, Mo at 2.2 Å", "bare_work_function_eV": 4.67}, "film": {"formula": "Ti2AlC", "space_group": "P6_3/mmc", "lattice_lengths_A": [3.052, 3.052, 13.682], "face": "(0001)", "cells_in_the_ending": 1, "outer_planes_before_relaxing": "Ti, C at 1.1 Å, Ti at 2.3 Å", "on_the_relaxed_bare_face": "each element's outermost atom lies at a depth of 0.0 Å for Ti, 1.1 Å for C and 4.5 Å for Al", "note": "The lattice lengths are the unstrained crystal's, and the bare levels the strained film's.", "bare_work_function_eV": 4.79}, "fit": "5 cells of Ti₂AlC(0001) on 6 of Mo(110), with [1-100] along [1-1-1], in 42.1 Å² and 76 atoms; the film is strained by +3.2% and +1.1% in the plane and −1.0% along its normal", "values": {"work_of_separation_J_per_m2": 4.84, "shortest_distance_across_A": 2.59, "contact_potential_eV": 0.11}, "standard_errors": {}, "definitions": {"work_of_separation_J_per_m2": "The energy to part the interface into two relaxed slabs, with the film still strained.", "shortest_distance_across_A": "The shortest distance between an atom of the substrate and one of the film.", "contact_potential_eV": "The film's work function less the substrate's, on the bare faces that join."}, "search": ["the learned potential PET-MAD, with D3's dispersion, relaxed 32 placings of 2 pairs of endings, and has a work of separation of 5.37 J/m² for this one", "Ti₂AlC ends, before relaxing and in one cell of its face, in Ti, C at 1.1 Å, Ti at 2.3 Å"], "other_endings": ["in the same DFT with Ti₂AlC ending in Al, Ti at 2.3 Å, which ranks 0.63 J/m² behind: contact potential −0.31 eV and work of separation 4.19 J/m², with a bare work function of 4.36 eV for Ti₂AlC and Al–Mo nearest across (its joined cell's furthest atom, of Al, moved 1.16 Å)"], "bonding": "shortest distance across 2.59 Å (Ti–Mo, the film's atom first); contacts within 1.17 times their covalent radii and 0.7 Å of both atoms' shortest: Ti–Mo 26.1 per nm² at 2.59–3.11 Å", "structure": {"cell_A": [[5.454, 0.0, 0.0], [-2.727, 7.713, 0.0], [0.0, 0.0, 38.4]], "symbols": "Mo Mo Mo Mo Mo Mo Mo Mo Mo Mo Mo Mo Mo Mo Mo Mo Mo Mo Mo Mo Mo Mo Mo Mo Mo Mo Mo Mo Mo Mo Mo Mo Mo Mo Mo Mo Al Ti C Ti Al Ti C Ti Al Ti C Ti Al Ti C Ti Al Ti C Ti Al Ti C Ti Al Ti C Ti Al Ti C Ti Al Ti C Ti Al Ti C Ti", "substrate_atoms": 36, "positions_from_the_learned_potential_A": [[0.91, 1.29, 6.88], [2.73, 7.71, 9.01], [0.91, 1.29, 11.23], [-2.73, 7.71, 13.44], [0.88, 1.31, 15.69], [-0.02, 0.06, 17.87], [-0.0, 3.86, 6.88], [4.54, 2.57, 9.01], [0.0, 3.86, 11.23], [4.54, 2.57, 13.45], [-0.0, 3.86, 15.66], [4.49, 2.58, 17.91], [-0.91, 6.43, 6.88], [3.64, 5.14, 9.01], [-0.91, 6.43, 11.23], [3.64, 5.14, 13.43], [-0.91, 6.43, 15.68], [-1.78, 5.1, 17.89], [3.63, 1.29, 6.88], [-0.0, 7.71, 9.01], [3.64, 1.29, 11.23], [2.72, 0.0, 13.46], [3.62, 1.29, 15.66], [-0.06, 7.64, 17.81], [2.73, 3.86, 6.88], [1.82, 2.57, 9.01], [2.73, 3.86, 11.23], [1.81, 2.57, 13.44], [2.74, 3.83, 15.68], [1.78, 2.57, 17.9], [1.82, 6.43, 6.88], [0.91, 5.14, 9.01], [1.82, 6.43, 11.23], [0.91, 5.14, 13.45], [1.85, 6.41, 15.67], [1.01, 5.17, 17.84], [1.13, 0.36, 31.52], [0.2, 1.91, 29.31], [4.74, 0.36, 28.16], [1.11, 0.36, 27.03], [0.19, 1.91, 24.81], [1.12, 0.36, 22.57], [4.76, 0.36, 21.46], [0.24, 1.88, 20.32], [1.13, 3.45, 31.52], [0.2, 4.99, 29.31], [-0.71, 3.45, 28.16], [1.11, 3.45, 27.03], [0.19, 4.99, 24.81], [1.11, 3.45, 22.58], [-0.71, 3.43, 21.46], [0.13, 4.96, 20.31], [3.85, 1.91, 31.52], [2.93, 3.45, 29.31], [2.02, 1.91, 28.16], [3.83, 1.91, 27.03], [2.92, 3.45, 24.81], [3.84, 1.91, 22.58], [2.04, 1.92, 21.46], [2.93, 3.49, 20.28], [1.13, 6.53, 31.52], [2.93, 0.36, 29.31], [-0.71, 6.53, 28.16], [1.11, 6.54, 27.03], [2.92, 0.37, 24.81], [1.09, 6.53, 22.57], [-0.71, 6.55, 21.42], [2.97, 0.43, 20.32], [-1.6, 4.99, 31.52], [2.93, 6.54, 29.31], [2.02, 4.99, 28.16], [-1.62, 4.99, 27.03], [2.92, 6.54, 24.81], [-1.63, 5.0, 22.57], [1.99, 4.99, 21.46], [2.91, 6.51, 20.3]], "relaxed_positions_A": [[0.91, 1.29, 6.88], [2.73, 7.71, 9.01], [0.91, 1.29, 11.23], [-2.73, 7.71, 13.46], [0.88, 1.29, 15.68], [-0.05, 0.05, 17.87], [-0.0, 3.86, 6.88], [4.54, 2.57, 9.01], [0.0, 3.86, 11.23], [4.54, 2.57, 13.45], [0.0, 3.85, 15.64], [4.49, 2.56, 17.92], [-0.91, 6.43, 6.88], [3.64, 5.14, 9.01], [-0.91, 6.43, 11.23], [3.63, 5.14, 13.45], [-0.9, 6.42, 15.68], [-1.77, 5.09, 17.89], [3.63, 1.29, 6.88], [0.0, 7.71, 9.01], [3.64, 1.29, 11.23], [2.72, 0.0, 13.46], [3.61, 1.29, 15.65], [-0.11, 7.64, 17.82], [2.73, 3.86, 6.88], [1.82, 2.57, 9.01], [2.73, 3.86, 11.23], [1.82, 2.57, 13.44], [2.74, 3.83, 15.67], [1.78, 2.56, 17.92], [1.82, 6.43, 6.88], [0.91, 5.14, 9.01], [1.82, 6.43, 11.23], [0.91, 5.13, 13.46], [1.82, 6.41, 15.67], [1.03, 5.15, 17.85], [1.13, 0.4, 31.57], [0.21, 1.94, 29.36], [4.75, 0.4, 28.22], [1.11, 0.4, 27.08], [0.2, 1.95, 24.86], [1.13, 0.4, 22.59], [4.79, 0.39, 21.48], [0.25, 1.92, 20.33], [1.13, 3.49, 31.57], [0.21, 5.03, 29.36], [-0.7, 3.49, 28.22], [1.11, 3.49, 27.08], [0.2, 5.03, 24.86], [1.12, 3.49, 22.6], [-0.7, 3.47, 21.49], [0.13, 4.99, 20.31], [3.86, 1.94, 31.57], [2.93, 3.49, 29.36], [2.02, 1.94, 28.22], [3.84, 1.94, 27.08], [2.92, 3.49, 24.86], [3.85, 1.95, 22.6], [2.04, 1.96, 21.49], [2.93, 3.53, 20.29], [1.13, 6.57, 31.57], [2.93, 0.4, 29.36], [-0.7, 6.57, 28.22], [1.11, 6.57, 27.08], [2.92, 0.4, 24.86], [1.11, 6.57, 22.58], [-0.69, 6.59, 21.45], [3.01, 0.48, 20.31], [-1.59, 5.03, 31.57], [2.93, 6.57, 29.36], [2.02, 5.03, 28.22], [-1.61, 5.03, 27.08], [2.92, 6.57, 24.86], [-1.62, 5.03, 22.59], [2.0, 5.03, 21.47], [2.94, 6.54, 20.31]], "largest_force_eV_per_A": 0.059}, "run_times": ["structure search with the learned potential PET-MAD and D3 (76 atoms): 92 s on 16 vCPUs (Intel Xeon).", "r²SCAN+rVV10 relaxation of a slab in our DFT code, 5 runs (36 to 76 atoms): 20 to 215 s each on 16 vCPUs (AMD EPYC, Intel Xeon).", "r²SCAN+rVV10 single point of a slab in our DFT code, 5 runs (36 to 76 atoms): 14 to 179 s each on 16 vCPUs (AMD EPYC, Intel Xeon)."]}